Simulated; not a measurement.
{"formula": "Y6TiBi2", "space_group": "P-62m", "property": "relaxed structure and formation energy", "method": {"name": "r²SCAN+rVV10", "program": "our DFT code", "known_error": "On compounds with a large volume per atom in our tests, it missed measured formation enthalpies by 0.06 eV per atom and volumes by 1.7% on average. Its competing phases and elements may have used any of our builds. Put on one zero, their energies agreed within 0.13 meV per atom in nine of ten, but about one magnetic run in fifty ended in another state."}, "notes": ["A learned potential took the relaxation's first steps, and DFT finished it. No distortion of lower symmetry was looked for, except any that an order of spins or orbitals brings, so the crystal may be unstable against one.", "The hull is built from a list of measured and predicted phases of these elements, in the same method. Most of those were relaxed by a learned potential and then loosely by DFT, which in a few left the potential's cell as it was.", "In our tests the cohesive energies of 22 transition metals missed by 0.4 eV per atom on average, and a compound carries its elements' errors in proportion.", "Without spin–orbit coupling, which lowers free atoms of Tl, Pb, Bi and Po, the cohesive energy is too high.", "The states at the Fermi level are averaged over about 0.1 eV.", "A label such as Y1 counts that element's sites, in the structure's order.", "The formation energy is relative to hcp Y (ferromagnetic in r²SCAN+rVV10, unlike the real metal; the moments lower that metal by about 40 meV per Y atom), ω-Ti (lower in r²SCAN+rVV10 than its usual form) and rhombohedral Bi.", "Our list of phases has no other structure of this formula, so none was compared.", "r²SCAN+rVV10 can give a metal moments that are too large, or that the real one lacks, and can choose the wrong order."], "values": {"formation_energy_eV_per_atom": -0.485, "energy_above_hull_meV_per_atom": 42, "cohesive_energy_eV_per_atom": 4.49, "band_gap_eV": 0.0, "states_at_fermi_level_per_eV_per_atom": 0.72, "unenhanced_sommerfeld_coefficient_mJ_per_K2_per_mol_of_atoms": 1.69, "density_g_per_cm3": 6.27, "volume_Å3_per_atom": 29.41, "magnetic_order": "ferromagnetic", "kind_of_order_is_decided_in_this_method": true, "net_moment_μB_per_formula_unit": 0.49, "formation_energy_with_spin_orbit_eV_per_atom": -0.469, "band_gap_with_spin_orbit_eV": 0.0, "states_at_fermi_level_with_spin_orbit_per_eV_per_atom": 0.71, "dimensions_of_bonding": 3, "is_polar": false, "nearest_neighbours_Å": {"Y–Ti": 3.01, "Y–Bi": 3.22}, "neighbours": {"Y1": "4 Bi at 3.36 Å, 1 Ti at 3.37 Å and 6 Y (2 at 3.65 and 4 at 3.66 Å)", "Y2": "2 Ti at 3.01 Å, 2 Bi at 3.22 Å and 8 Y (2 at 3.63, 2 at 3.65 and 4 at 3.66 Å)", "Ti": "9 Y (6 at 3.01 and 3 at 3.37 Å) [tricapped trigonal prism]", "Bi": "9 Y (3 at 3.22 and 6 at 3.36 Å)"}, "lowest_mixture_of_other_formulas": [{"formula": "Y5Bi3", "space_group": "Pnma", "share_of_atoms": 0.593, "formation_energy_eV_per_atom": -0.889, "structure_is_from": "the Materials Project"}, {"formula": "Y", "share_of_atoms": 0.296}, {"formula": "Ti", "share_of_atoms": 0.111}], "energy_above_that_mixture_meV_per_atom": 42}, "structure": {"cell": {"a": 8.411, "c": 4.32}, "sites": [["Y", "3f", 0.4009, 0, 0], ["Y", "3g", 0.751, 0, 0.5], ["Ti", "1a", 0, 0, 0], ["Bi", "2d", "1/3", "2/3", 0.5]], "relaxed_in": "r²SCAN+rVV10", "before_relaxation": {"source": "a calculated one from the Alexandria database", "space_group": "P-62m", "cell": {"a": 8.423, "c": 4.363}, "sites": [["Y", "3f", 0.3968, 0, 0], ["Y", "3g", 0.7534, 0, 0.5], ["Ti", "1a", 0, 0, 0], ["Bi", "2d", "1/3", "2/3", 0.5]]}}, "notes_on_the_results": {"notes": ["The values with spin–orbit coupling rest on a further run, with no atom moved and the spins started along c. All the others leave it out. In our tests on six compounds, our DFT code and VASP differed by 0.01 eV per atom on average in the coupling's effect on the formation energy. The coupling's change in the states at the Fermi level is only rough, above all near a band's edge, since its tetrahedra aren't corrected for the bands' curvature."]}, "run_times": {"relaxation_and_ground_state": ["The learned potential PET-MAD, first guess at the structure, which DFT may not use (9 atoms): 9 s on 4 vCPUs (Intel Xeon).", "Our DFT code, r²SCAN+rVV10 single point, 4 runs (9 atoms): from 12 s (225 k-points, light settings) to 31 s (250 k-points, spin-polarised, light settings) on 4 vCPUs (AMD EPYC), summing to 90 s.", "Our DFT code, r²SCAN+rVV10 single point, 10 runs (spin-polarised): from 13 s (9 atoms, 360 k-points, light settings) to 2.1 min (36 atoms, 108 k-points, light settings) on 16 vCPUs (AMD EPYC), summing to 8.3 min.", "Our DFT code, r²SCAN+rVV10 relaxation, 3 runs (spin-polarised): from 19 s (9 atoms, 225 k-points, 5 steps) to 85 s (36 atoms, 36 k-points, 4 steps) on 16 vCPUs (AMD EPYC), summing to 2.6 min.", "Our DFT code, r²SCAN+rVV10 single point with band energies (9 atoms, 432 k-points, bands at 98 k-points, spin-polarised): 41 s on 16 vCPUs (AMD EPYC).", "Our DFT code, r²SCAN+rVV10 single point with density of states (9 atoms, 112 k-points, 896-point k-mesh for the density of states, spin-polarised): 19 s on 16 vCPUs (AMD EPYC).", "Our DFT code, r²SCAN+rVV10+SOC single point with density of states (9 atoms, 112 k-points, 896-point k-mesh for the density of states): 48 s on 16 vCPUs (AMD EPYC).", "Together these used 3.5 vCPU-hours."]}}